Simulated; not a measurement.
{"formula": "MnCr2Se2S2", "space_group": "F-43m", "property": "electronic permittivity and Born charges", "method": {"name": "HSE06 perturbation theory, with the ions held, on the structure from r²SCAN, in its magnetic order", "program": "dft", "known_error": "In our tests of HSE06 on 15 magnetic insulators, beside four in which it gave no value or didn't finish, the electronic permittivity was typically 6% from the measured one, and no crystal's mean error was much over 10%, except in two compounds of Eu, whose values were 20 and 51% too high."}, "notes": ["The indices and the reflectance, at normal incidence, hold well below the gap and above the vibrations, and the polarisability is by Clausius and Mossotti's relation.", "Tensors have x along a and y in the plane of a and b, and a Born tensor is that of the atom at its site's listed position, with a row for each direction of the field. An element's sites are numbered in the structure's order.", "The structure's stability wasn't tested in HSE06.", "The remaining notes are on the crystal's structure and ground state.", "r²SCAN can choose the wrong magnetic order, or give one to a crystal that really has none."], "caution": "Some of these results are doubtful; see the notes after them.", "structure": {"cell": {"a": 10.378}, "sites": [["Mn", "4a", 0, 0, 0], ["Mn", "4c", 0.25, 0.25, 0.25], ["Cr", "16e", 0.6203, 0.6203, 0.6203], ["Se", "16e", 0.8642, 0.8642, 0.8642], ["S", "16e", 0.3864, 0.3864, 0.3864]], "relaxed_in": "r²SCAN", "starting_structure": "a calculated one from the Materials Project"}, "values": {"electronic_permittivity": 8.12, "refractive_index": 2.85, "principal_refractive_indices": [2.849, 2.849, 2.849], "birefringence": 0.0, "reflectance_below_the_gap": 0.231, "electronic_polarisability_Å3_per_formula_unit": 23.5, "electronic_permittivity_tensor": [[8.12, 0, 0], [0, 8.12, 0], [0, 0, 8.12]], "born_charges_e": [{"site": "Mn1", "mean": 1.92}, {"site": "Mn2", "mean": 2.38}, {"site": "Cr", "mean": 2.2, "tensor": [[2.2, 0.63, 0.63], [0.63, 2.2, 0.63], [0.63, 0.63, 2.2]]}, {"site": "Se", "mean": -1.29, "tensor": [[-1.29, -0.09, -0.09], [-0.09, -1.29, -0.09], [-0.09, -0.09, -1.29]]}, {"site": "S", "mean": -1.98, "tensor": [[-1.98, -0.05, -0.05], [-0.05, -1.98, -0.05], [-0.05, -0.05, -1.98]]}]}, "ground_state": {"method": "r²SCAN", "program": "dft", "energy_above_hull_meV_per_atom": 11, "magnetic_order": "ferrimagnetic"}, "notes_on_the_results": {"notes": ["Where the gap without exact exchange is narrow or closed, as it is here, HSE06's electronic permittivity can be far off.", "The remaining notes are on the crystal's structure and ground state.", "Without a U, the gap in r²SCAN of a compound with moments on an open d shell can be several times too narrow."]}, "run_times": {"this_property": ["HSE06 single point (14 atoms, 3×3×3 k-mesh, spin-polarised): 40 s on 16 vCPUs (Intel Xeon).", "HSE06 DFPT permittivity and Born charges with their ground state (14 atoms, 3×3×3 k-mesh, further k-points of its own for the field's response, spin-polarised): 3.7 min on 32 vCPUs (AMD EPYC).", "Together these used 2.1 vCPU-hours."]}}